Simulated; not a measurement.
{"material": "amorphous Ta₀.₆Ba₀.₄O₁.₉ on GaN", "family": "amorphous insulators on GaN and silicon carbide", "design": {"channel": "GaN", "host": "Ta", "guest": "Ba", "share": 0.4, "nitrogen": 0}, "what": "one periodic stack of amorphous Ta₀.₆Ba₀.₄O₁.₉ and GaN(0001), with two interfaces", "formula": "Ba13Ga120Ta20H18N120O72", "method": "Quenched from the melt with the learned potential PET-MAD, and partly relaxed in r²SCAN with the channel's inner planes held. The barriers use this stack's line-up, HSE06 edges for the channel, and dielectric-dependent PBE0 edges for the vibrating glass. The channel is two mirrored halves, whose backs are capped with hydrogen and face each other across a gap.", "check_against_measurements": {"summary": "Barriers for holes were compared with 18 photoemission values from three groups, mostly of simple oxides on GaN. A change of insulator within one group's values was 0.63 eV off, against 1.03 eV for predicting no change, but among the metal oxides alone it was hardly better than predicting no change. Barriers for electrons failed the same check (1.6 eV off, no better than no change), and oxynitrides, the interface's own dipole and the other properties are unchecked.", "properties": {"barrier for holes": {"bar": "missed, with an error in a change of 0.63 eV, where 0.5 was allowed and predicting no change gives 1.03", "least_change_taken_as_resolved": "0.65 eV"}}, "failed": {"barrier for electrons": "an error in a change of 1.63 eV, against a bar of 0.50 and 1.60 for predicting no change"}}, "known_limit": "Against 12 measured cases on GaN and SiC, ten of this method's conduction edges were within about 0.8 eV, as often high as low. MgO's was about 3 eV too low, and that of an oxide of Al and Ti 1.5 eV too high. So a change in the barrier for electrons between insulators was no better than predicting none.", "caveats": ["By our own rule, a cell is partly crystallised if its cations' strongest Bragg peak is over half a perfect crystal's. Glassy ones have 0.15 to 0.4 of it, and some lie between.", "The hybrid's gaps of these glasses can miss those of real films by about 2 eV either way. Silica's is 9.9 eV against a measured 8.9 (Afanas'ev and Stesmans, 2000), and MgO's barriers on GaN are 2.3 eV for holes and 0.1 for electrons, against a measured 1.2 and 2.8 (Supardan and colleagues, 2019)."], "against_photoemission": "This very pair wasn't compared. In the check's Ta₂O₅ on GaN, the insulator's conduction edge over the channel's valence edge is 0.78 eV above one group's measured value, and the barrier for holes is 0.44 eV above one group's measured value. This design may miss by another amount.", "quench_ps": 13.8, "partly_crystallised": false, "strongest_bragg_peak_of_the_cations": 0.228, "barriers_ev": {"electrons": 2.014, "holes": 1.248}, "r2scan_gap_at_one_k_point_ev": 2.287, "largest_force_left_ev_angstrom": 0.112, "structure_from_learned_potential": {"lattice_angstrom": [[9.567, 5.524, 0.0], [-9.567, 5.524, 0.0], [0.0, 0.0, 48.198]], "sites_fractional": [["Ga", 0.0031, 0.5012, 0.5844], ["Ga", 0.1619, 0.8355, 0.5846], ["Ga", 0.9987, 0.0015, 0.5817], ["Ga", 0.1638, 0.3312, 0.5821], ["Ga", 0.3343, 0.6675, 0.583], ["Ga", 0.3335, 0.1677, 0.5837], ["Ga", 0.4987, 0.4981, 0.5797], ["Ga", 0.6681, 0.8367, 0.5811], ["Ga", 0.4954, 0.9964, 0.5826], ["Ga", 0.6719, 0.3352, 0.5792], ["Ga", 0.8297, 0.6657, 0.5801], ["Ga", 0.8344, 0.1687, 0.5808], ["N", 0.168, 0.6714, 0.5705], ["N", 0.3298, 0.9995, 0.5701], ["N", 0.1676, 0.1666, 0.5695], ["N", 0.3311, 0.4992, 0.5687], ["N", 0.4987, 0.8326, 0.569], ["N", 0.5003, 0.3302, 0.5678], ["N", 0.6643, 0.668, 0.568], ["N", 0.8343, 0.0019, 0.5677], ["N", 0.6634, 0.1624, 0.5689], ["N", 0.8395, 0.5033, 0.5685], ["N", 0.9978, 0.8344, 0.5686], ["N", 0.9999, 0.3357, 0.5685], ["Ga", 0.1667, 0.6676, 0.5294], ["Ga", 0.3323, 0.9998, 0.5291], ["Ga", 0.1671, 0.1668, 0.5286], ["Ga", 0.3326, 0.5001, 0.5283], ["Ga", 0.4995, 0.8329, 0.5284], ["Ga", 0.4993, 0.3321, 0.5278], ["Ga", 0.6665, 0.6672, 0.5278], ["Ga", 0.8338, 0.0002, 0.5278], ["Ga", 0.6659, 0.1652, 0.5281], ["Ga", 0.8354, 0.5008, 0.528], ["Ga", 0.0006, 0.834, 0.5283], ["Ga", 0.0003, 0.3343, 0.5283], ["N", 0.0, 0.5, 0.515], ["N", 0.1667, 0.8333, 0.515], ["N", 0.0, 0.0, 0.515], ["N", 0.1667, 0.3333, 0.515], ["N", 0.3333, 0.6667, 0.515], ["N", 0.3333, 0.1667, 0.515], ["N", 0.5, 0.5, 0.515], ["N", 0.6667, 0.8333, 0.515], ["N", 0.5, 0.0, 0.515], ["N", 0.6667, 0.3333, 0.515], ["N", 0.8333, 0.6667, 0.515], ["N", 0.8333, 0.1667, 0.515], ["Ga", 0.0, 0.5, 0.4744], ["Ga", 0.1667, 0.8333, 0.4744], ["Ga", 0.0, 0.0, 0.4744], ["Ga", 0.1667, 0.3333, 0.4744], ["Ga", 0.3333, 0.6667, 0.4744], ["Ga", 0.3333, 0.1667, 0.4744], ["Ga", 0.5, 0.5, 0.4744], ["Ga", 0.6667, 0.8333, 0.4744], ["Ga", 0.5, 0.0, 0.4744], ["Ga", 0.6667, 0.3333, 0.4744], ["Ga", 0.8333, 0.6667, 0.4744], ["Ga", 0.8333, 0.1667, 0.4744], ["N", 0.1667, 0.6667, 0.4611], ["N", 0.3333, 1.0, 0.4611], ["N", 0.1667, 0.1667, 0.4611], ["N", 0.3333, 0.5, 0.4611], ["N", 0.5, 0.8333, 0.4611], ["N", 0.5, 0.3333, 0.4611], ["N", 0.6667, 0.6667, 0.4611], ["N", 0.8333, 1.0, 0.4611], ["N", 0.6667, 0.1667, 0.4611], ["N", 0.8333, 0.5, 0.4611], ["N", 0.0, 0.8333, 0.4611], ["N", 1.0, 0.3333, 0.4611], ["Ga", 0.1667, 0.6667, 0.4205], ["Ga", 0.3333, 1.0, 0.4205], ["Ga", 0.1667, 0.1667, 0.4205], ["Ga", 0.3333, 0.5, 0.4205], ["Ga", 0.5, 0.8333, 0.4205], ["Ga", 0.5, 0.3333, 0.4205], ["Ga", 0.6667, 0.6667, 0.4205], ["Ga", 0.8333, 1.0, 0.4205], ["Ga", 0.6667, 0.1667, 0.4205], ["Ga", 0.8333, 0.5, 0.4205], ["Ga", 0.0, 0.8333, 0.4205], ["Ga", 1.0, 0.3333, 0.4205], ["N", 0.0, 0.5, 0.4072], ["N", 0.1667, 0.8333, 0.4072], ["N", 0.0, 0.0, 0.4072], ["N", 0.1667, 0.3333, 0.4072], ["N", 0.3333, 0.6667, 0.4072], ["N", 0.3333, 0.1667, 0.4072], ["N", 0.5, 0.5, 0.4072], ["N", 0.6667, 0.8333, 0.4072], ["N", 0.5, 0.0, 0.4072], ["N", 0.6667, 0.3333, 0.4072], ["N", 0.8333, 0.6667, 0.4072], ["N", 0.8333, 0.1667, 0.4072], ["Ga", 0.0, 0.5, 0.3666], ["Ga", 0.1667, 0.8333, 0.3666], ["Ga", 0.0, 0.0, 0.3666], ["Ga", 0.1667, 0.3333, 0.3666], ["Ga", 0.3333, 0.6667, 0.3666], ["Ga", 0.3333, 0.1667, 0.3666], ["Ga", 0.5, 0.5, 0.3666], ["Ga", 0.6667, 0.8333, 0.3666], ["Ga", 0.5, 0.0, 0.3666], ["Ga", 0.6667, 0.3333, 0.3666], ["Ga", 0.8333, 0.6667, 0.3666], ["Ga", 0.8333, 0.1667, 0.3666], ["N", 0.1667, 0.6667, 0.3533], ["N", 0.3333, 1.0, 0.3533], ["N", 0.1667, 0.1667, 0.3533], ["N", 0.3333, 0.5, 0.3533], ["N", 0.5, 0.8333, 0.3533], ["N", 0.5, 0.3333, 0.3533], ["N", 0.6667, 0.6667, 0.3533], ["N", 0.8333, 1.0, 0.3533], ["N", 0.6667, 0.1667, 0.3533], ["N", 0.8333, 0.5, 0.3533], ["N", 0.0, 0.8333, 0.3533], ["N", 1.0, 0.3333, 0.3533], ["H", 0.3333, 1.0, 0.3321], ["H", 0.1667, 0.1667, 0.3321], ["H", 0.3333, 0.5, 0.3321], ["H", 0.5, 0.8333, 0.3321], ["H", 0.6667, 0.6667, 0.3321], ["H", 0.6667, 0.1667, 0.3321], ["H", 0.8333, 0.5, 0.3321], ["H", 0.0, 0.8333, 0.3321], ["H", 1.0, 0.3333, 0.3321], ["Ga", 0.9986, 0.4977, 0.0002], ["Ga", 0.1725, 0.8351, 0.9992], ["Ga", 0.0063, 0.9973, 0.9986], ["Ga", 0.171, 0.3328, 0.9998], ["Ga", 0.3414, 0.6765, 0.0017], ["Ga", 0.3432, 0.1672, 0.9966], ["Ga", 0.5062, 0.5054, 0.9987], ["Ga", 0.6723, 0.8373, 0.9994], ["Ga", 0.5083, 0.0258, 0.0052], ["Ga", 0.6545, 0.3114, 0.0001], ["Ga", 0.8358, 0.6647, 0.0009], ["Ga", 0.8345, 0.1629, 0.9976], ["N", 0.1678, 0.6668, 0.013], ["N", 0.3301, 0.0012, 0.0148], ["N", 0.1716, 0.1676, 0.012], ["N", 0.3383, 0.5045, 0.0123], ["N", 0.5073, 0.8468, 0.0121], ["N", 0.5004, 0.3373, 0.0123], ["N", 0.6698, 0.6697, 0.0134], ["N", 0.8406, 0.9993, 0.0122], ["N", 0.6844, 0.1714, 0.0174], ["N", 0.827, 0.4908, 0.0113], ["N", 0.0035, 0.8296, 0.0131], ["N", 0.0031, 0.3321, 0.012], ["Ga", 0.1665, 0.6672, 0.0538], ["Ga", 0.3315, 0.0004, 0.0545], ["Ga", 0.1675, 0.1665, 0.0528], ["Ga", 0.334, 0.4997, 0.0535], ["Ga", 0.5019, 0.8354, 0.0538], ["Ga", 0.4992, 0.3334, 0.0531], ["Ga", 0.6668, 0.6669, 0.0538], ["Ga", 0.8348, 0.0006, 0.053], ["Ga", 0.6701, 0.1682, 0.056], ["Ga", 0.832, 0.498, 0.0532], ["Ga", 0.0008, 0.8336, 0.0536], ["Ga", 0.9996, 0.332, 0.0531], ["N", 0.0, 0.5, 0.0672], ["N", 0.1667, 0.8333, 0.0672], ["N", 0.0, 0.0, 0.0672], ["N", 0.1667, 0.3333, 0.0672], ["N", 0.3333, 0.6667, 0.0672], ["N", 0.3333, 0.1667, 0.0672], ["N", 0.5, 0.5, 0.0672], ["N", 0.6667, 0.8333, 0.0672], ["N", 0.5, 0.0, 0.0672], ["N", 0.6667, 0.3333, 0.0672], ["N", 0.8333, 0.6667, 0.0672], ["N", 0.8333, 0.1667, 0.0672], ["Ga", 0.0, 0.5, 0.1078], ["Ga", 0.1667, 0.8333, 0.1078], ["Ga", 0.0, 0.0, 0.1078], ["Ga", 0.1667, 0.3333, 0.1078], ["Ga", 0.3333, 0.6667, 0.1078], ["Ga", 0.3333, 0.1667, 0.1078], ["Ga", 0.5, 0.5, 0.1078], ["Ga", 0.6667, 0.8333, 0.1078], ["Ga", 0.5, 0.0, 0.1078], ["Ga", 0.6667, 0.3333, 0.1078], ["Ga", 0.8333, 0.6667, 0.1078], ["Ga", 0.8333, 0.1667, 0.1078], ["N", 0.1667, 0.6667, 0.1211], ["N", 0.3333, 1.0, 0.1211], ["N", 0.1667, 0.1667, 0.1211], ["N", 0.3333, 0.5, 0.1211], ["N", 0.5, 0.8333, 0.1211], ["N", 0.5, 0.3333, 0.1211], ["N", 0.6667, 0.6667, 0.1211], ["N", 0.8333, 1.0, 0.1211], ["N", 0.6667, 0.1667, 0.1211], ["N", 0.8333, 0.5, 0.1211], ["N", 0.0, 0.8333, 0.1211], ["N", 1.0, 0.3333, 0.1211], ["Ga", 0.1667, 0.6667, 0.1617], ["Ga", 0.3333, 1.0, 0.1617], ["Ga", 0.1667, 0.1667, 0.1617], ["Ga", 0.3333, 0.5, 0.1617], ["Ga", 0.5, 0.8333, 0.1617], ["Ga", 0.5, 0.3333, 0.1617], ["Ga", 0.6667, 0.6667, 0.1617], ["Ga", 0.8333, 1.0, 0.1617], ["Ga", 0.6667, 0.1667, 0.1617], ["Ga", 0.8333, 0.5, 0.1617], ["Ga", 0.0, 0.8333, 0.1617], ["Ga", 1.0, 0.3333, 0.1617], ["N", 0.0, 0.5, 0.1749], ["N", 0.1667, 0.8333, 0.1749], ["N", 0.0, 0.0, 0.1749], ["N", 0.1667, 0.3333, 0.1749], ["N", 0.3333, 0.6667, 0.1749], ["N", 0.3333, 0.1667, 0.1749], ["N", 0.5, 0.5, 0.1749], ["N", 0.6667, 0.8333, 0.1749], ["N", 0.5, 0.0, 0.1749], ["N", 0.6667, 0.3333, 0.1749], ["N", 0.8333, 0.6667, 0.1749], ["N", 0.8333, 0.1667, 0.1749], ["Ga", 0.0, 0.5, 0.2155], ["Ga", 0.1667, 0.8333, 0.2155], ["Ga", 0.0, 0.0, 0.2155], ["Ga", 0.1667, 0.3333, 0.2155], ["Ga", 0.3333, 0.6667, 0.2155], ["Ga", 0.3333, 0.1667, 0.2155], ["Ga", 0.5, 0.5, 0.2155], ["Ga", 0.6667, 0.8333, 0.2155], ["Ga", 0.5, 0.0, 0.2155], ["Ga", 0.6667, 0.3333, 0.2155], ["Ga", 0.8333, 0.6667, 0.2155], ["Ga", 0.8333, 0.1667, 0.2155], ["N", 0.1667, 0.6667, 0.2288], ["N", 0.3333, 1.0, 0.2288], ["N", 0.1667, 0.1667, 0.2288], ["N", 0.3333, 0.5, 0.2288], ["N", 0.5, 0.8333, 0.2288], ["N", 0.5, 0.3333, 0.2288], ["N", 0.6667, 0.6667, 0.2288], ["N", 0.8333, 1.0, 0.2288], ["N", 0.6667, 0.1667, 0.2288], ["N", 0.8333, 0.5, 0.2288], ["N", 0.0, 0.8333, 0.2288], ["N", 1.0, 0.3333, 0.2288], ["H", 0.3333, 1.0, 0.25], ["H", 0.1667, 0.1667, 0.25], ["H", 0.3333, 0.5, 0.25], ["H", 0.5, 0.8333, 0.25], ["H", 0.6667, 0.6667, 0.25], ["H", 0.6667, 0.1667, 0.25], ["H", 0.8333, 0.5, 0.25], ["H", 0.0, 0.8333, 0.25], ["H", 1.0, 0.3333, 0.25], ["O", 0.6979, 0.6941, 0.7092], ["O", 0.3588, 0.0688, 0.9126], ["Ba", 0.303, 0.2774, 0.7568], ["Ta", 0.4975, 0.9984, 0.6579], ["O", 0.8784, 0.9952, 0.8168], ["Ba", 0.9131, 0.3932, 0.7554], ["O", 0.0254, 0.9772, 0.9609], ["O", 0.5619, 0.3145, 0.8874], ["O", 0.9132, 0.1449, 0.7374], ["O", 0.598, 0.7011, 0.8259], ["O", 0.163, 0.5331, 0.7337], ["O", 0.5858, 0.4321, 0.6677], ["O", 0.2974, 0.1624, 0.9592], ["O", 0.8403, 0.1576, 0.6187], ["Ta", 0.248, 0.4936, 0.7062], ["O", 0.5326, 0.5268, 0.9599], ["O", 0.6834, 0.863, 0.6191], ["O", 0.0754, 0.8668, 0.7132], ["O", 0.941, 0.6944, 0.6721], ["O", 0.4276, 0.6999, 0.7003], ["Ta", 0.0321, 0.0907, 0.8392], ["Ba", 0.3931, 0.3419, 0.9209], ["O", 0.7118, 0.1949, 0.797], ["Ba", 0.7343, 0.0, 0.7758], ["Ta", 0.6991, 0.6838, 0.9422], ["O", 0.1791, 0.3614, 0.9596], ["O", 0.7695, 0.4659, 0.7887], ["O", 0.0448, 0.3906, 0.8011], ["Ba", 0.9427, 0.1777, 0.9199], ["O", 0.1786, 0.3058, 0.7114], ["Ta", 0.176, 0.9925, 0.939], ["O", 0.8671, 0.5499, 0.7216], ["O", 0.8194, 0.6708, 0.6187], ["O", 0.6471, 0.568, 0.9087], ["O", 0.857, 0.8751, 0.6631], ["Ta", 0.8817, 0.7185, 0.72], ["Ta", 0.1844, 0.3941, 0.8195], ["O", 0.1226, 0.8455, 0.6221], ["O", 0.542, 0.7239, 0.7675], ["O", 0.0972, 0.2832, 0.8532], ["Ta", 0.1859, 0.5271, 0.9478], ["O", 0.9796, 0.9957, 0.6206], ["Ba", 0.5344, 0.9704, 0.9435], ["Ba", 0.848, 0.4265, 0.6699], ["O", 0.5336, 0.1587, 0.9754], ["O", 0.546, 0.1793, 0.6593], ["Ta", 0.8276, 0.0128, 0.6407], ["O", 0.3432, 0.6834, 0.9622], ["Ba", 0.5716, 0.6584, 0.6567], ["Ta", 0.9625, 0.8879, 0.8894], ["O", 0.7525, 0.2213, 0.7073], ["O", 0.4732, 0.8513, 0.8077], ["Ta", 0.4499, 0.6723, 0.8052], ["Ta", 0.1903, 0.4922, 0.6403], ["Ba", 0.1369, 0.6749, 0.8768], ["O", 0.1053, 0.0715, 0.9089], ["Ta", 0.646, 0.3104, 0.8098], ["O", 0.0228, 0.5123, 0.9613], ["Ba", 0.342, 0.988, 0.8094], ["O", 0.3532, 0.1891, 0.6223], ["O", 0.085, 0.9608, 0.8506], ["O", 0.8708, 0.4741, 0.8877], ["O", 0.5131, 0.4798, 0.617], ["O", 0.923, 0.1351, 0.6735], ["O", 0.8712, 0.7639, 0.7556], ["O", 0.117, 0.5014, 0.6763], ["O", 0.4618, 0.961, 0.6207], ["O", 0.0766, 0.8312, 0.9092], ["O", 0.8302, 0.6676, 0.962], ["Ba", 0.1947, 0.1826, 0.6703], ["O", 0.6901, 0.3523, 0.6174], ["O", 0.1641, 0.2041, 0.8097], ["O", 0.6624, 0.9178, 0.7231], ["O", 0.4781, 0.2455, 0.7917], ["O", 0.7976, 0.1365, 0.9609], ["O", 0.189, 0.5229, 0.9102], ["O", 0.815, 0.839, 0.9149], ["O", 0.033, 0.4987, 0.622], ["O", 0.3134, 0.4607, 0.6649], ["O", 0.656, 0.9812, 0.6658], ["O", 0.212, 0.8699, 0.9613], ["Ta", 0.5504, 0.7049, 0.7276], ["Ta", 0.2692, 0.9459, 0.7179], ["O", 0.335, 0.6476, 0.6217], ["O", 0.9029, 0.0209, 0.8722], ["O", 0.3243, 0.1285, 0.7145], ["O", 0.6934, 0.4605, 0.8406], ["Ta", 0.955, 0.7994, 0.6418], ["Ba", 0.6545, 0.9504, 0.8507], ["Ba", 0.8206, 0.6952, 0.8096], ["O", 0.6581, 0.8125, 0.9606], ["O", 0.8594, 0.7101, 0.8695], ["O", 0.1553, 0.33, 0.6205], ["O", 0.5498, 0.1684, 0.8425], ["Ta", 0.5336, 0.3378, 0.6354], ["O", 0.29, 0.5884, 0.8329], ["O", 0.6172, 0.0695, 0.8943], ["O", 0.3531, 0.9114, 0.6847], ["Ta", 0.8048, 0.0915, 0.7066], ["Ta", 0.4802, 0.1037, 0.8806], ["Ta", 0.7262, 0.497, 0.8791], ["O", 0.4209, 0.5108, 0.7293], ["O", 0.3413, 0.473, 0.7928], ["O", 0.3591, 0.9297, 0.8638], ["O", 0.3098, 0.9202, 0.7528]]}, "structure_after_r2scan": {"lattice_angstrom": [[9.567, 5.524, 0.0], [-9.567, 5.524, 0.0], [0.0, 0.0, 48.198]], "sites_fractional": [["Ga", 0.0014, 0.5009, 0.5838], ["Ga", 0.1601, 0.8342, 0.585], ["Ga", 0.9972, 0.0008, 0.5819], ["Ga", 0.1628, 0.3321, 0.5824], ["Ga", 0.3332, 0.668, 0.5828], ["Ga", 0.3313, 0.1663, 0.5835], ["Ga", 0.4972, 0.4974, 0.58], ["Ga", 0.6664, 0.836, 0.5812], ["Ga", 0.4936, 0.9957, 0.5825], ["Ga", 0.6709, 0.3355, 0.5799], ["Ga", 0.8283, 0.6658, 0.5804], ["Ga", 0.8332, 0.168, 0.5807], ["N", 0.1668, 0.6712, 0.5703], ["N", 0.3277, 0.9984, 0.5701], ["N", 0.1659, 0.1669, 0.5697], ["N", 0.3301, 0.4995, 0.5689], ["N", 0.498, 0.8327, 0.5689], ["N", 0.499, 0.3297, 0.568], ["N", 0.6628, 0.6673, 0.5681], ["N", 0.833, 0.0012, 0.5677], ["N", 0.6623, 0.1628, 0.5692], ["N", 0.8377, 0.5034, 0.5686], ["N", 0.9967, 0.834, 0.5688], ["N", 0.9988, 0.3351, 0.5685], ["Ga", 0.1666, 0.6678, 0.5293], ["Ga", 0.3319, 0.9995, 0.5291], ["Ga", 0.1669, 0.1669, 0.5287], ["Ga", 0.3324, 0.5001, 0.5284], ["Ga", 0.4994, 0.833, 0.5284], ["Ga", 0.4993, 0.3321, 0.528], ["Ga", 0.6663, 0.6671, 0.5279], ["Ga", 0.8337, 0.0001, 0.5278], ["Ga", 0.6657, 0.1654, 0.5283], ["Ga", 0.8351, 0.5009, 0.5281], ["Ga", 0.0004, 0.8338, 0.5285], ["Ga", 0.0003, 0.3342, 0.5283], ["N", 0.0, 0.5, 0.515], ["N", 0.1667, 0.8333, 0.515], ["N", 0.0, 0.0, 0.515], ["N", 0.1667, 0.3333, 0.515], ["N", 0.3333, 0.6667, 0.515], ["N", 0.3333, 0.1667, 0.515], ["N", 0.5, 0.5, 0.515], ["N", 0.6667, 0.8333, 0.515], ["N", 0.5, 0.0, 0.515], ["N", 0.6667, 0.3333, 0.515], ["N", 0.8333, 0.6667, 0.515], ["N", 0.8333, 0.1667, 0.515], ["Ga", 0.0, 0.5, 0.4744], ["Ga", 0.1667, 0.8333, 0.4744], ["Ga", 0.0, 0.0, 0.4744], ["Ga", 0.1667, 0.3333, 0.4744], ["Ga", 0.3333, 0.6667, 0.4744], ["Ga", 0.3333, 0.1667, 0.4744], ["Ga", 0.5, 0.5, 0.4744], ["Ga", 0.6667, 0.8333, 0.4744], ["Ga", 0.5, 0.0, 0.4744], ["Ga", 0.6667, 0.3333, 0.4744], ["Ga", 0.8333, 0.6667, 0.4744], ["Ga", 0.8333, 0.1667, 0.4744], ["N", 0.1667, 0.6667, 0.4611], ["N", 0.3333, 1.0, 0.4611], ["N", 0.1667, 0.1667, 0.4611], ["N", 0.3333, 0.5, 0.4611], ["N", 0.5, 0.8333, 0.4611], ["N", 0.5, 0.3333, 0.4611], ["N", 0.6667, 0.6667, 0.4611], ["N", 0.8333, 1.0, 0.4611], ["N", 0.6667, 0.1667, 0.4611], ["N", 0.8333, 0.5, 0.4611], ["N", 0.0, 0.8333, 0.4611], ["N", 1.0, 0.3333, 0.4611], ["Ga", 0.1667, 0.6667, 0.4205], ["Ga", 0.3333, 1.0, 0.4205], ["Ga", 0.1667, 0.1667, 0.4205], ["Ga", 0.3333, 0.5, 0.4205], ["Ga", 0.5, 0.8333, 0.4205], ["Ga", 0.5, 0.3333, 0.4205], ["Ga", 0.6667, 0.6667, 0.4205], ["Ga", 0.8333, 1.0, 0.4205], ["Ga", 0.6667, 0.1667, 0.4205], ["Ga", 0.8333, 0.5, 0.4205], ["Ga", 0.0, 0.8333, 0.4205], ["Ga", 1.0, 0.3333, 0.4205], ["N", 0.0, 0.5, 0.4072], ["N", 0.1667, 0.8333, 0.4072], ["N", 0.0, 0.0, 0.4072], ["N", 0.1667, 0.3333, 0.4072], ["N", 0.3333, 0.6667, 0.4072], ["N", 0.3333, 0.1667, 0.4072], ["N", 0.5, 0.5, 0.4072], ["N", 0.6667, 0.8333, 0.4072], ["N", 0.5, 0.0, 0.4072], ["N", 0.6667, 0.3333, 0.4072], ["N", 0.8333, 0.6667, 0.4072], ["N", 0.8333, 0.1667, 0.4072], ["Ga", 0.0, 0.5, 0.3666], ["Ga", 0.1667, 0.8333, 0.3666], ["Ga", 0.0, 0.0, 0.3666], ["Ga", 0.1667, 0.3333, 0.3666], ["Ga", 0.3333, 0.6667, 0.3666], ["Ga", 0.3333, 0.1667, 0.3666], ["Ga", 0.5, 0.5, 0.3666], ["Ga", 0.6667, 0.8333, 0.3666], ["Ga", 0.5, 0.0, 0.3666], ["Ga", 0.6667, 0.3333, 0.3666], ["Ga", 0.8333, 0.6667, 0.3666], ["Ga", 0.8333, 0.1667, 0.3666], ["N", 0.1667, 0.6667, 0.3533], ["N", 0.3333, 1.0, 0.3533], ["N", 0.1667, 0.1667, 0.3533], ["N", 0.3333, 0.5, 0.3533], ["N", 0.5, 0.8333, 0.3533], ["N", 0.5, 0.3333, 0.3533], ["N", 0.6667, 0.6667, 0.3533], ["N", 0.8333, 1.0, 0.3533], ["N", 0.6667, 0.1667, 0.3533], ["N", 0.8333, 0.5, 0.3533], ["N", 0.0, 0.8333, 0.3533], ["N", 1.0, 0.3333, 0.3533], ["H", 0.3333, 1.0, 0.3321], ["H", 0.1667, 0.1667, 0.3321], ["H", 0.3333, 0.5, 0.3321], ["H", 0.5, 0.8333, 0.3321], ["H", 0.6667, 0.6667, 0.3321], ["H", 0.6667, 0.1667, 0.3321], ["H", 0.8333, 0.5, 0.3321], ["H", 0.0, 0.8333, 0.3321], ["H", 1.0, 0.3333, 0.3321], ["Ga", 0.997, 0.4961, 0.0004], ["Ga", 0.1704, 0.8329, 0.9997], ["Ga", 0.0062, 0.997, 0.9985], ["Ga", 0.1695, 0.3311, 0.9998], ["Ga", 0.3382, 0.6731, 0.0015], ["Ga", 0.3443, 0.1649, 0.9963], ["Ga", 0.505, 0.5042, 0.9988], ["Ga", 0.6718, 0.8367, 0.9989], ["Ga", 0.5078, 0.0244, 0.0053], ["Ga", 0.6534, 0.3116, 0.0002], ["Ga", 0.8342, 0.664, 0.0009], ["Ga", 0.8306, 0.1606, 0.9988], ["N", 0.1662, 0.6648, 0.0133], ["N", 0.3289, 0.9989, 0.0149], ["N", 0.1714, 0.1666, 0.012], ["N", 0.3369, 0.503, 0.0124], ["N", 0.5056, 0.8447, 0.0117], ["N", 0.4992, 0.3366, 0.0126], ["N", 0.6688, 0.6692, 0.0134], ["N", 0.8398, 0.9972, 0.0125], ["N", 0.6817, 0.1715, 0.0179], ["N", 0.8263, 0.4906, 0.0115], ["N", 0.0022, 0.8289, 0.0131], ["N", 0.0015, 0.3305, 0.0123], ["Ga", 0.1663, 0.667, 0.0538], ["Ga", 0.3312, 0.0003, 0.0545], ["Ga", 0.1674, 0.1663, 0.0527], ["Ga", 0.3338, 0.4994, 0.0534], ["Ga", 0.5017, 0.8352, 0.0535], ["Ga", 0.4989, 0.3333, 0.0532], ["Ga", 0.6666, 0.6669, 0.0536], ["Ga", 0.8347, 1.0, 0.053], ["Ga", 0.6696, 0.1683, 0.0563], ["Ga", 0.8317, 0.4979, 0.0532], ["Ga", 0.0006, 0.8335, 0.0535], ["Ga", 0.9996, 0.3319, 0.0531], ["N", 0.0, 0.5, 0.0672], ["N", 0.1667, 0.8333, 0.0672], ["N", 0.0, 0.0, 0.0672], ["N", 0.1667, 0.3333, 0.0672], ["N", 0.3333, 0.6667, 0.0672], ["N", 0.3333, 0.1667, 0.0672], ["N", 0.5, 0.5, 0.0672], ["N", 0.6667, 0.8333, 0.0672], ["N", 0.5, 0.0, 0.0672], ["N", 0.6667, 0.3333, 0.0672], ["N", 0.8333, 0.6667, 0.0672], ["N", 0.8333, 0.1667, 0.0672], ["Ga", 0.0, 0.5, 0.1078], ["Ga", 0.1667, 0.8333, 0.1078], ["Ga", 0.0, 0.0, 0.1078], ["Ga", 0.1667, 0.3333, 0.1078], ["Ga", 0.3333, 0.6667, 0.1078], ["Ga", 0.3333, 0.1667, 0.1078], ["Ga", 0.5, 0.5, 0.1078], ["Ga", 0.6667, 0.8333, 0.1078], ["Ga", 0.5, 0.0, 0.1078], ["Ga", 0.6667, 0.3333, 0.1078], ["Ga", 0.8333, 0.6667, 0.1078], ["Ga", 0.8333, 0.1667, 0.1078], ["N", 0.1667, 0.6667, 0.1211], ["N", 0.3333, 1.0, 0.1211], ["N", 0.1667, 0.1667, 0.1211], ["N", 0.3333, 0.5, 0.1211], ["N", 0.5, 0.8333, 0.1211], ["N", 0.5, 0.3333, 0.1211], ["N", 0.6667, 0.6667, 0.1211], ["N", 0.8333, 1.0, 0.1211], ["N", 0.6667, 0.1667, 0.1211], ["N", 0.8333, 0.5, 0.1211], ["N", 0.0, 0.8333, 0.1211], ["N", 1.0, 0.3333, 0.1211], ["Ga", 0.1667, 0.6667, 0.1617], ["Ga", 0.3333, 1.0, 0.1617], ["Ga", 0.1667, 0.1667, 0.1617], ["Ga", 0.3333, 0.5, 0.1617], ["Ga", 0.5, 0.8333, 0.1617], ["Ga", 0.5, 0.3333, 0.1617], ["Ga", 0.6667, 0.6667, 0.1617], ["Ga", 0.8333, 1.0, 0.1617], ["Ga", 0.6667, 0.1667, 0.1617], ["Ga", 0.8333, 0.5, 0.1617], ["Ga", 0.0, 0.8333, 0.1617], ["Ga", 1.0, 0.3333, 0.1617], ["N", 0.0, 0.5, 0.1749], ["N", 0.1667, 0.8333, 0.1749], ["N", 0.0, 0.0, 0.1749], ["N", 0.1667, 0.3333, 0.1749], ["N", 0.3333, 0.6667, 0.1749], ["N", 0.3333, 0.1667, 0.1749], ["N", 0.5, 0.5, 0.1749], ["N", 0.6667, 0.8333, 0.1749], ["N", 0.5, 0.0, 0.1749], ["N", 0.6667, 0.3333, 0.1749], ["N", 0.8333, 0.6667, 0.1749], ["N", 0.8333, 0.1667, 0.1749], ["Ga", 0.0, 0.5, 0.2155], ["Ga", 0.1667, 0.8333, 0.2155], ["Ga", 0.0, 0.0, 0.2155], ["Ga", 0.1667, 0.3333, 0.2155], ["Ga", 0.3333, 0.6667, 0.2155], ["Ga", 0.3333, 0.1667, 0.2155], ["Ga", 0.5, 0.5, 0.2155], ["Ga", 0.6667, 0.8333, 0.2155], ["Ga", 0.5, 0.0, 0.2155], ["Ga", 0.6667, 0.3333, 0.2155], ["Ga", 0.8333, 0.6667, 0.2155], ["Ga", 0.8333, 0.1667, 0.2155], ["N", 0.1667, 0.6667, 0.2288], ["N", 0.3333, 1.0, 0.2288], ["N", 0.1667, 0.1667, 0.2288], ["N", 0.3333, 0.5, 0.2288], ["N", 0.5, 0.8333, 0.2288], ["N", 0.5, 0.3333, 0.2288], ["N", 0.6667, 0.6667, 0.2288], ["N", 0.8333, 1.0, 0.2288], ["N", 0.6667, 0.1667, 0.2288], ["N", 0.8333, 0.5, 0.2288], ["N", 0.0, 0.8333, 0.2288], ["N", 1.0, 0.3333, 0.2288], ["H", 0.3333, 1.0, 0.25], ["H", 0.1667, 0.1667, 0.25], ["H", 0.3333, 0.5, 0.25], ["H", 0.5, 0.8333, 0.25], ["H", 0.6667, 0.6667, 0.25], ["H", 0.6667, 0.1667, 0.25], ["H", 0.8333, 0.5, 0.25], ["H", 0.0, 0.8333, 0.25], ["H", 1.0, 0.3333, 0.25], ["O", 0.6859, 0.6838, 0.708], ["O", 0.3537, 0.0543, 0.9147], ["Ba", 0.3192, 0.2738, 0.7538], ["Ta", 0.4946, 0.9957, 0.6574], ["O", 0.8868, 0.9775, 0.8139], ["Ba", 0.9191, 0.3873, 0.7533], ["O", 0.0189, 0.9785, 0.9604], ["O", 0.5467, 0.2982, 0.8881], ["O", 0.9057, 0.1352, 0.7361], ["O", 0.5909, 0.7097, 0.8269], ["O", 0.1614, 0.5573, 0.7326], ["O", 0.5612, 0.4175, 0.6686], ["O", 0.2908, 0.1551, 0.9592], ["O", 0.8389, 0.1565, 0.6186], ["Ta", 0.2407, 0.5028, 0.7062], ["O", 0.5307, 0.5221, 0.9601], ["O", 0.6794, 0.8593, 0.6192], ["O", 0.0642, 0.8415, 0.7153], ["O", 0.9232, 0.6858, 0.6724], ["O", 0.4235, 0.7025, 0.7007], ["Ta", 0.0327, 0.0719, 0.8379], ["Ba", 0.3847, 0.3367, 0.9212], ["O", 0.7228, 0.1741, 0.8044], ["Ba", 0.7395, 0.9923, 0.7747], ["Ta", 0.6969, 0.6776, 0.9418], ["O", 0.1729, 0.356, 0.9598], ["O", 0.7949, 0.4526, 0.7928], ["O", 0.0607, 0.3421, 0.7911], ["Ba", 0.9205, 0.1226, 0.9248], ["O", 0.1645, 0.315, 0.7123], ["Ta", 0.1715, 0.9855, 0.9386], ["O", 0.8422, 0.5289, 0.7211], ["O", 0.8135, 0.6725, 0.6189], ["O", 0.6421, 0.5562, 0.9089], ["O", 0.8588, 0.8796, 0.6639], ["Ta", 0.8663, 0.701, 0.7192], ["Ta", 0.1909, 0.3698, 0.8156], ["O", 0.1171, 0.8381, 0.6226], ["O", 0.5367, 0.7197, 0.7677], ["O", 0.087, 0.2653, 0.8487], ["Ta", 0.177, 0.5197, 0.9471], ["O", 0.9769, 0.9935, 0.6207], ["Ba", 0.5169, 0.9591, 0.9437], ["Ba", 0.8381, 0.4162, 0.6693], ["O", 0.5281, 0.1573, 0.9761], ["O", 0.5512, 0.1784, 0.6587], ["Ta", 0.8233, 0.0101, 0.6405], ["O", 0.3341, 0.6745, 0.9622], ["Ba", 0.5655, 0.6552, 0.6567], ["Ta", 0.9593, 0.8702, 0.8878], ["O", 0.7419, 0.2136, 0.708], ["O", 0.4503, 0.8395, 0.8074], ["Ta", 0.4416, 0.6671, 0.8052], ["Ta", 0.1848, 0.4987, 0.64], ["Ba", 0.1212, 0.6562, 0.8748], ["O", 0.1051, 0.0592, 0.908], ["Ta", 0.655, 0.2965, 0.8117], ["O", 0.0159, 0.5059, 0.9616], ["Ba", 0.3271, 0.9892, 0.8093], ["O", 0.3466, 0.1831, 0.6223], ["O", 0.0807, 0.9385, 0.8507], ["O", 0.8552, 0.4515, 0.8876], ["O", 0.5058, 0.4755, 0.6173], ["O", 0.9153, 0.1373, 0.6728], ["O", 0.8482, 0.744, 0.7549], ["O", 0.1098, 0.5081, 0.6758], ["O", 0.4582, 0.9584, 0.6203], ["O", 0.0704, 0.818, 0.9095], ["O", 0.8272, 0.6633, 0.9622], ["Ba", 0.1851, 0.1967, 0.6685], ["O", 0.6873, 0.3563, 0.618], ["O", 0.1869, 0.181, 0.8112], ["O", 0.6562, 0.9121, 0.7232], ["O", 0.4997, 0.239, 0.79], ["O", 0.777, 0.1209, 0.9632], ["O", 0.1878, 0.5241, 0.9096], ["O", 0.8149, 0.83, 0.9145], ["O", 0.0267, 0.4994, 0.6216], ["O", 0.3069, 0.4694, 0.6656], ["O", 0.6515, 0.9756, 0.666], ["O", 0.2037, 0.8626, 0.9619], ["Ta", 0.5452, 0.7017, 0.7276], ["Ta", 0.2593, 0.9454, 0.7163], ["O", 0.3315, 0.6524, 0.6215], ["O", 0.9037, 0.0058, 0.8706], ["O", 0.2898, 0.1183, 0.7089], ["O", 0.6769, 0.4438, 0.8409], ["Ta", 0.9505, 0.7971, 0.6421], ["Ba", 0.6624, 0.9766, 0.8459], ["Ba", 0.8004, 0.6776, 0.8091], ["O", 0.6579, 0.8084, 0.9601], ["O", 0.8532, 0.6906, 0.8695], ["O", 0.1548, 0.3359, 0.6208], ["O", 0.5428, 0.1552, 0.8435], ["Ta", 0.5248, 0.3319, 0.6355], ["O", 0.2686, 0.5645, 0.8289], ["O", 0.5976, 0.0438, 0.8939], ["O", 0.3506, 0.9132, 0.6843], ["Ta", 0.7947, 0.0844, 0.7057], ["Ta", 0.4661, 0.0868, 0.8811], ["Ta", 0.7136, 0.4788, 0.8794], ["O", 0.4096, 0.5093, 0.7292], ["O", 0.3644, 0.4624, 0.794], ["O", 0.3363, 0.9197, 0.8641], ["O", 0.3149, 0.9583, 0.7518]]}, "definitions": "The barrier for holes is the channel's valence edge less the insulator's, and that for electrons is the insulator's conduction edge less the channel's. By our own rule, the glass's valence edge passes over one filled level for every 20 anions, which in oxides usually puts it 0.2 to 0.7 eV under the highest, and with nitrogen can put it further. Its conduction edge passes over up to as many empty levels that are spread over fewer than ten atoms.", "run_times": ["r²SCAN and HSE06 on the channel's crystal (4 atoms): 11 s on 16 vCPUs (Intel Xeon).", "melt, quench and vibrations of the glass with PET-MAD, 6 runs (96 atoms): 1,093 to 2,024 s each on 4 vCPUs (AMD EPYC, Intel Xeon).", "r²SCAN relaxation of the glass in the DFT code, 6 runs (96 atoms): 195 to 939 s each on 16 vCPUs (AMD EPYC, Intel Xeon).", "levels of the glass in the DFT code, once with HSE06 and twice with dielectric-dependent PBE0, 6 runs (96 atoms): 274 to 909 s each on 16 vCPUs (AMD EPYC, Intel Xeon).", "melt and quench of the insulator on the channel with PET-MAD, 10 runs (273 atoms): 999 to 2,348 s each on 16 vCPUs (AMD EPYC, Intel Xeon).", "r²SCAN relaxation of the stack in the DFT code, 10 runs (363 atoms): 420 to 956 s each on 16 vCPUs (AMD EPYC, Intel Xeon)."]}